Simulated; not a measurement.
{"material": "amorphous SiO₂/largely crystalline HfO₂ with an oxide layer of 75% Sm and 25% Rb", "family": "dipole layers between amorphous silica and largely crystalline hafnia", "design": {"dopant": "Rb", "codopant": "Sm", "share": 75}, "added_cations_1e14_per_cm2": {"Rb": 1.81, "Sm": 5.44}, "method": "Learned potentials made this structure. NEP89 quenched the two films, and PET-MAD relaxed them, and then, with every mass set to 25 u, melted the middle of the stack at 5000 K, held it at 3200 K for 4.5 ps, cooled it to 1400 K in 9 ps and then to 100 K, and relaxed it. r²SCAN in our DFT code at 500 eV (PAW, Γ point, dipole correction) then relaxed it for up to 12 steps, towards 0.12 eV/Å. Atoms tagged 0 stayed where the potentials put them, and those tagged 2 moved as one body. The undoped stacks' and crystalline oxides' values were calculated beforehand in our DFT code, with the same PAW files. A threshold shift is the vacuum step of a blank, which is the same stack with a layer of HfO₂, less this stack's. The learned potential is poor for open 4f shells, so it melted Y in place of Sm, and only the DFT relaxation tells the two apart. There Sm is trivalent, with its 4f electrons held in the core, so their levels are left out of the gap.", "check_against_measurements": "This method missed its check: for six elements, differences between mean shifts were 0.32 V off, where 0.25 was allowed and predicting no change gives 0.44. That supports a large change's direction, and not its size. The other quantities are unchecked. No measured shift was compared for Rb. No measured shift was compared for Sm.", "limits": "There is no silicon channel, gate metal or fixed charge, and the layer was put at the interface by hand. The potentials have no explicit long-range electrostatics. PET-MAD's energies favour large dipoles more than r²SCAN's do, so it probably exaggerates differences between layers. The slab's free faces can set its gap. The melt's height is fixed by an assumed volume for each oxide, which the added thickness mostly repeats.", "note": "This is one small glass. Its step scatters from glass to glass by 0.6 to 1.2 V, depending on the layer, so only the mean of many is a prediction. A state's shares are as our DFT code divides it among the atoms, and another division would give other shares.", "caution": "Some of these results are doubtful; see the notes after them.", "zero_of_the_shifts": "The blank only adds HfO₂ to HfO₂, which should shift nothing, yet its vacuum step lies 0.26 ± 0.05 V from that of the stack with no layer, for an unknown cause. So the zero of these shifts is unsure by about that much, and those from the blank were mostly more negative than the measured ones.", "threshold_shift_of_all_cells_V": {"mean": -0.799, "standard_error": 0.088, "cells": 126, "mean_from_the_stack_with_no_layer": -0.53}, "r2SCAN": {"vacuum_step_hafnia_less_silica_eV": -0.598, "slab_gap_eV": 4.299, "highest_filled_state_shares": {"Si": 0.0, "O": 0.95, "Hf": 0.05, "Sm": 0.0, "Rb": 0.0}, "lowest_empty_state_shares": {"Si": 0.01, "O": 0.42, "Hf": 0.54, "Sm": 0.03, "Rb": 0.01}, "threshold_shift_V": -1.268, "largest_force_left_eV_per_angstrom": 0.057, "dopants": {"Rb": {"effective_coordination_number": 6.47, "oxygen_bond_angstrom": 2.993, "share_of_its_oxygens_on_Si": 0.67, "share_of_its_oxygens_on_Hf": 0.53}, "Sm": {"effective_coordination_number": 5.05, "oxygen_bond_angstrom": 2.319, "share_of_its_oxygens_on_Si": 0.54, "share_of_its_oxygens_on_Hf": 0.5}}, "Si_O_Si_bridges": 42, "oxygens_on_one_Si": 12, "O_O_bonds": 0}, "structure_from_the_learned_potentials": {"cell_angstrom": [10.5, 10.5, 30.0], "elements": "Si O O O O Si O Si O O O O O O O O Si O O O O Si Si O Si Si Si Si O O O O O O O O O Si O O O Si Si O O O Si O Si Si Si Si O O Si O O O O O O O Si Si O O Si Si O Si O O O O O O O Hf O O O O O O Hf Hf Hf Hf Hf Hf Hf O O Hf Hf Hf Hf Hf Hf Hf Hf Hf Hf O O O O O Hf O O O Hf O O Hf O O O O O O O O O O O O O Hf O O Hf O O O O O Hf O O O O O Sm O Sm O O O O Sm O Sm O Rb Sm O O Sm Rb O", "tags": "000001100110010111111111100010001000000110111110011101001001010011111110221112121112121112222121111112212212211121221112221222122211222211122112111111111111111111", "positions_angstrom": [[9.438, 1.567, 7.621], [3.667, 6.087, 7.78], [10.252, 8.343, 6.0], [7.912, 2.169, 7.774], [0.241, 3.894, 8.902], [5.253, 6.909, 13.783], [8.57, 4.981, 15.804], [0.986, 3.529, 7.528], [6.335, 0.138, 7.535], [6.699, 5.405, 11.707], [6.181, 0.148, 11.675], [3.45, 8.221, 9.304], [4.907, 9.695, 5.643], [1.325, 2.342, 10.883], [9.073, 8.654, 8.5], [3.23, 4.356, 10.864], [10.111, 7.579, 12.44], [6.554, 2.495, 11.863], [0.728, 4.976, 11.125], [6.669, 6.7, 14.478], [4.402, 5.527, 13.703], [6.276, 6.885, 11.05], [8.821, 3.707, 14.883], [1.05, 7.338, 13.035], [10.071, 4.889, 9.972], [6.342, 1.71, 7.89], [2.511, 9.424, 8.713], [1.383, 8.343, 6.204], [4.253, 7.88, 14.656], [2.467, 2.821, 7.651], [5.47, 8.047, 7.584], [5.261, 2.635, 7.074], [8.397, 0.776, 13.069], [9.355, 0.16, 6.84], [1.267, 4.969, 6.854], [10.402, 2.577, 6.765], [9.43, 6.233, 9.24], [3.481, 10.419, 6.055], [10.253, 1.352, 9.015], [1.83, 10.381, 9.818], [5.366, 6.513, 9.77], [2.72, 5.62, 6.534], [1.6, 3.549, 14.648], [8.832, 4.268, 10.838], [5.837, 1.771, 9.415], [5.457, 7.566, 12.259], [1.847, 3.801, 11.417], [7.583, 8.795, 6.255], [6.082, 9.27, 6.72], [5.523, 1.467, 10.939], [6.862, 1.147, 12.84], [9.026, 7.692, 9.77], [2.229, 6.995, 5.77], [10.37, 0.234, 11.461], [9.071, 9.065, 6.911], [2.196, 9.582, 5.485], [0.301, 0.472, 14.06], [1.453, 8.596, 7.81], [3.56, 4.339, 5.867], [7.566, 7.686, 10.5], [3.37, 10.364, 7.696], [10.136, 8.043, 10.881], [4.518, 7.212, 8.592], [3.714, 2.834, 6.554], [6.055, 1.271, 14.191], [9.077, 6.301, 12.607], [9.781, 10.46, 12.944], [8.234, 4.968, 12.173], [2.113, 3.588, 13.068], [0.7, 0.976, 10.284], [4.113, 1.864, 11.516], [3.457, 1.497, 5.624], [0.362, 9.89, 22.488], [3.867, 2.116, 22.697], [5.221, 8.581, 20.56], [9.386, 10.063, 16.227], [2.156, 8.869, 20.915], [7.365, 0.643, 24.077], [5.798, 3.372, 20.875], [7.361, 9.889, 22.49], [8.45, 2.258, 15.537], [4.327, 4.776, 19.085], [4.516, 0.37, 16.386], [5.613, 7.05, 24.508], [7.415, 4.677, 20.428], [3.865, 0.642, 24.076], [10.463, 1.395, 15.855], [8.463, 2.144, 18.966], [4.443, 8.736, 16.581], [2.113, 8.481, 22.973], [9.114, 3.234, 22.993], [9.112, 4.608, 24.462], [2.115, 1.793, 24.512], [0.504, 8.942, 16.919], [5.614, 8.48, 22.973], [0.648, 5.516, 20.625], [3.159, 0.89, 17.712], [0.375, 9.764, 20.342], [3.765, 10.014, 20.368], [4.273, 6.67, 19.662], [3.934, 3.187, 20.073], [7.363, 5.9, 24.087], [3.863, 5.9, 24.087], [7.182, 0.959, 18.229], [9.113, 7.049, 24.508], [5.612, 9.854, 24.44], [8.912, 3.233, 20.802], [2.111, 4.608, 24.462], [5.615, 3.232, 22.994], [2.351, 8.611, 16.147], [0.329, 8.527, 18.782], [1.957, 0.704, 19.866], [0.363, 5.899, 24.086], [6.257, 6.28, 20.164], [3.862, 4.64, 22.508], [0.364, 0.643, 24.076], [10.02, 2.503, 17.687], [1.99, 3.425, 20.85], [3.568, 9.508, 18.418], [0.362, 4.641, 22.506], [5.613, 4.608, 24.461], [7.364, 4.642, 22.507], [10.448, 7.229, 16.028], [0.364, 2.118, 22.697], [9.116, 9.853, 24.441], [2.112, 7.049, 24.506], [4.425, 1.279, 19.507], [3.864, 7.364, 22.691], [0.363, 7.363, 22.689], [9.114, 8.479, 22.973], [8.138, 7.211, 17.737], [9.184, 8.757, 20.894], [2.116, 3.232, 22.993], [9.115, 1.792, 24.515], [7.363, 7.363, 22.69], [7.366, 2.118, 22.698], [2.675, 2.759, 18.316], [1.237, 0.434, 17.192], [0.937, 2.445, 19.283], [5.616, 1.793, 24.515], [2.115, 9.855, 24.441], [2.348, 6.357, 20.293], [9.944, 0.992, 19.789], [3.859, 9.888, 22.488], [8.171, 7.694, 15.608], [1.936, 2.18, 15.438], [4.71, 3.933, 12.258], [7.742, 4.028, 18.54], [10.432, 3.382, 14.641], [6.437, 8.98, 16.188], [4.584, 7.171, 17.8], [9.422, 5.459, 17.737], [8.141, 3.961, 13.424], [7.609, 7.937, 19.694], [0.514, 4.504, 18.985], [3.215, 0.191, 13.55], [6.887, 0.585, 16.137], [9.396, 8.864, 13.218], [9.115, 6.023, 20.159], [2.099, 6.875, 14.792], [5.456, 4.734, 16.545], [2.021, 4.86, 15.423]]}, "structure_after_r2SCAN": {"cell_angstrom": [10.5, 10.5, 30.0], "elements": "Si O O O O Si O Si O O O O O O O O Si O O O O Si Si O Si Si Si Si O O O O O O O O O Si O O O Si Si O O O Si O Si Si Si Si O O Si O O O O O O O Si Si O O Si Si O Si O O O O O O O Hf O O O O O O Hf Hf Hf Hf Hf Hf Hf O O Hf Hf Hf Hf Hf Hf Hf Hf Hf Hf O O O O O Hf O O O Hf O O Hf O O O O O O O O O O O O O Hf O O Hf O O O O O Hf O O O O O Sm O Sm O O O O Sm O Sm O Rb Sm O O Sm Rb O", "tags": "000001100110010111111111100010001000000110111110011101001001010011111110221112121112121112222121111112212212211121221112221222122211222211122112111111111111111111", "positions_angstrom": [[9.438, 1.567, 7.621], [3.667, 6.087, 7.78], [10.252, 8.343, 6.0], [7.912, 2.169, 7.774], [0.241, 3.894, 8.902], [5.386, 7.159, 13.74], [8.856, 5.261, 15.698], [0.986, 3.529, 7.528], [6.335, 0.138, 7.535], [6.788, 5.528, 11.712], [6.264, 0.284, 11.82], [3.45, 8.221, 9.304], [4.907, 9.695, 5.643], [1.4, 2.392, 10.851], [9.073, 8.654, 8.5], [3.354, 4.392, 10.771], [10.218, 7.708, 12.408], [6.686, 2.618, 11.762], [0.845, 5.039, 11.05], [6.796, 6.828, 14.39], [4.398, 5.857, 13.709], [6.327, 6.968, 11.014], [9.031, 3.927, 14.849], [1.171, 7.494, 12.959], [10.124, 4.919, 9.975], [6.342, 1.71, 7.89], [2.511, 9.424, 8.713], [1.383, 8.343, 6.204], [4.509, 8.241, 14.587], [2.467, 2.821, 7.651], [5.47, 8.047, 7.584], [5.261, 2.635, 7.074], [8.441, 0.867, 13.235], [9.355, 0.16, 6.84], [1.267, 4.969, 6.854], [10.402, 2.577, 6.765], [9.43, 6.233, 9.24], [3.481, 10.419, 6.055], [10.253, 1.352, 9.015], [1.827, 10.396, 9.814], [5.401, 6.542, 9.763], [2.72, 5.62, 6.534], [1.736, 3.731, 14.556], [8.927, 4.332, 10.909], [5.854, 1.723, 9.418], [5.543, 7.731, 12.184], [1.964, 3.862, 11.333], [7.583, 8.795, 6.255], [6.082, 9.27, 6.72], [5.608, 1.539, 10.972], [6.959, 1.384, 12.884], [9.068, 7.708, 9.764], [2.229, 6.995, 5.77], [10.344, 0.365, 11.463], [9.071, 9.065, 6.911], [2.196, 9.582, 5.485], [0.426, 0.655, 14.03], [1.453, 8.596, 7.81], [3.56, 4.339, 5.867], [7.611, 7.761, 10.471], [3.37, 10.364, 7.696], [10.19, 8.116, 10.838], [4.518, 7.212, 8.592], [3.714, 2.834, 6.554], [6.171, 1.764, 14.203], [9.184, 6.425, 12.606], [9.858, 10.61, 12.985], [8.314, 5.098, 12.199], [2.285, 3.751, 12.988], [0.726, 1.028, 10.278], [4.2, 1.942, 11.548], [3.457, 1.497, 5.624], [0.872, 10.289, 22.465], [4.376, 2.515, 22.673], [5.707, 8.939, 20.522], [9.691, 10.298, 16.24], [2.638, 9.243, 20.899], [7.875, 1.043, 24.054], [6.283, 3.728, 20.851], [7.871, 10.289, 22.466], [8.711, 2.531, 15.619], [4.732, 5.082, 19.051], [4.78, 0.627, 16.384], [6.123, 7.45, 24.484], [7.892, 5.049, 20.399], [4.374, 1.041, 24.052], [10.706, 1.604, 15.875], [8.891, 2.437, 19.001], [4.713, 9.0, 16.56], [2.623, 8.88, 22.949], [9.624, 3.633, 22.969], [9.622, 5.007, 24.438], [2.625, 2.193, 24.489], [0.804, 9.167, 16.917], [6.124, 8.88, 22.949], [1.038, 5.993, 20.63], [3.426, 1.152, 17.735], [0.853, 10.106, 20.321], [4.259, 10.346, 20.336], [4.709, 6.97, 19.628], [4.425, 3.485, 20.055], [7.873, 6.299, 24.064], [4.373, 6.3, 24.063], [7.687, 1.129, 18.318], [9.623, 7.449, 24.484], [6.122, 10.254, 24.416], [9.44, 3.623, 20.772], [2.621, 5.007, 24.438], [6.124, 3.632, 22.97], [2.642, 8.852, 16.149], [0.716, 8.796, 18.795], [2.403, 1.018, 19.754], [0.873, 6.299, 24.062], [6.675, 6.6, 20.132], [4.371, 5.04, 22.484], [0.874, 1.043, 24.052], [10.427, 2.825, 17.694], [2.532, 3.697, 20.854], [3.973, 9.774, 18.423], [0.872, 5.041, 22.483], [6.123, 5.008, 24.438], [7.874, 5.042, 22.483], [10.79, 7.432, 16.04], [0.874, 2.518, 22.674], [9.626, 10.252, 24.417], [2.622, 7.449, 24.482], [4.877, 1.6, 19.45], [4.374, 7.763, 22.667], [0.872, 7.763, 22.666], [9.624, 8.878, 22.949], [8.492, 7.486, 17.664], [9.691, 9.112, 20.9], [2.625, 3.632, 22.969], [9.624, 2.192, 24.491], [7.873, 7.762, 22.666], [7.875, 2.517, 22.675], [3.048, 3.052, 18.274], [1.547, 0.644, 17.131], [1.363, 2.84, 19.349], [6.126, 2.192, 24.491], [2.624, 10.254, 24.418], [2.796, 6.711, 20.315], [10.408, 1.347, 19.834], [4.369, 10.288, 22.464], [8.432, 7.882, 15.475], [2.106, 2.362, 15.315], [4.784, 4.056, 12.346], [8.138, 4.296, 18.539], [10.59, 3.571, 14.457], [6.698, 9.213, 16.108], [4.955, 7.432, 17.746], [9.907, 5.744, 17.643], [8.195, 4.096, 13.453], [8.019, 8.38, 19.64], [0.999, 4.878, 19.055], [3.335, 0.336, 13.59], [7.127, 0.866, 16.17], [9.512, 8.99, 13.217], [9.529, 6.41, 20.106], [2.372, 7.062, 14.717], [5.918, 5.006, 16.569], [2.106, 5.012, 15.397]]}, "notes_on_the_results": {"known_limit": "Where our DFT code holds a lanthanide's 4f shell in the core, it uses pslibrary's PAW files with an added f projector. That projector was set by agreement with VASP, so a repeat in VASP isn't wholly independent. "}, "run_times": ["melt and quench of 2 cells with the learned potential PET-MAD, 64 runs (162 atoms): 2,104 to 6,999 s each on 4 vCPUs (AMD EPYC, Intel Xeon).", "r²SCAN relaxation in our DFT code, 127 runs (162 atoms): 196 to 1,359 s each on 16 vCPUs (AMD EPYC, Intel Xeon).", "HSE06 single point in our DFT code, 4 runs (162 atoms): 490 to 1,117 s each on 16 vCPUs (AMD EPYC, Intel Xeon)."]}